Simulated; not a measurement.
{"formula": "SrLaAuSe3", "space_group": "P2_1/m", "property": "electric field gradients and quadrupole couplings", "method": {"name": "r²SCAN+rVV10", "program": "dft", "known_error": "These runs use's own PAW data, which differ from the ground state's."}, "notes": ["The gradients are for atoms at rest. Vzz is the tensor's principal value of largest size. A coupling is the size of eQVzz/h, for the isotope's tabulated quadrupole moment Q (Stone, IAEA, INDC(NDS)-0833, 2021). A site's number counts its element's sites in the structure's order.", "Spin–orbit coupling is left out, which can move the gradients at and beside Au. In our tests it moved some heavy elements' by next to nothing, and Bi's in Bi₂Se₃ by over half."], "caution": "The crystal's structure or ground state is in some doubt; see the notes after the results.", "structure": {"cell": {"a": 8.062, "b": 4.226, "c": 10.018, "beta": 103.92}, "sites": [["Sr", "2e", 0.2562, 0.25, 0.2966], ["La", "2e", 0.7035, 0.25, 0.1599], ["Au", "2e", 0.1081, 0.25, 0.586], ["Se", "2e", 0.0323, 0.25, 0.8274], ["Se", "2e", 0.5672, 0.25, 0.8534], ["Se", "2e", 0.7088, 0.25, 0.4618]], "relaxed_in": "r²SCAN+rVV10", "starting_structure": "a calculated one from the Open Quantum Materials Database"}, "values": {"sites": {"Sr": {"Vzz_1e21_V_per_m2": 3.38, "asymmetry": 0.63, "isotope": "87Sr", "quadrupole_coupling_size_MHz": 24.9, "highest_NQR_line_MHz": 4.02}, "La": {"Vzz_1e21_V_per_m2": -1.1, "asymmetry": 0.76, "isotope": "139La", "quadrupole_coupling_size_MHz": 5.45, "highest_NQR_line_MHz": 1.1}, "Au": {"Vzz_1e21_V_per_m2": 20.2, "asymmetry": 0.32, "Vzz_axis": "at 75° to its shortest bond (to Se)", "isotope": "197Au", "quadrupole_coupling_size_MHz": 267, "highest_NQR_line_MHz": 136}, "Se1": {"Vzz_1e21_V_per_m2": 21.6, "asymmetry": 0.03}, "Se2": {"Vzz_1e21_V_per_m2": -2.71, "asymmetry": 0.43}, "Se3": {"Vzz_1e21_V_per_m2": -22.1, "asymmetry": 0.39}}}, "ground_state": {"method": "r²SCAN+rVV10", "program": "dft", "energy_above_hull_meV_per_atom": 99, "magnetic_order": "none"}, "notes_on_the_results": {"notes": ["By Löwdin's projections in the DFT code, Au's d orbitals hold 9.74 electrons, and dxy + dx²−y² − (dxz + dyz)/2 − dz² is −0.02, with z along the axis of Vzz. These counts move charge from anions to cations, so they compare only between sites with like neighbours, and to about 0.03 electron. A positive imbalance makes Vzz more positive, but uneven p orbitals, which aren't counted, often outweigh it.", "The gradient at Au is less sure than the known error says. Those of linear gold(I) were 11 to 38% too small, and those of square-planar gold(III) up to 1.9 mm/s off, most of all where the measured one is near zero.", "The remaining notes are on the crystal's structure and ground state.", "Started from a learned potential's guess instead, DFT relaxes the crystal into another form, with space group P2_1/m and 27.81 Å³ per atom, which is 4 meV per atom lower.", "In r²SCAN+rVV10, a gap as narrow as this crystal's is often half the real one, or less."]}, "run_times": {"this_property": ["r²SCAN+rVV10 single point with electric field gradients (12 atoms, 120 k-points): 40 s on 4 vCPUs (Intel Xeon).", "r²SCAN+rVV10 single point (12 atoms, 120 k-points): 19 s on 16 vCPUs (Intel Xeon).", "Together these used 7.7 vCPU-minutes."]}}